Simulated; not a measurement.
{"formula": "C21H15NO8", "space_group": "P1", "property": "relaxed structure and formation energy", "method": {"name": "r²SCAN+rVV10", "program": "dft", "known_error": "On molecular and organic crystals with hydrogen in our tests, none with a Hubbard U, it put 14 formation energies 0.1 eV per atom below their measured enthalpies, and made volumes 5% too small, on average. Its competing phases and elements may have used any of our builds. Put on one zero, their energies agreed within 0.13 meV per atom in nine of ten, but about one magnetic run in fifty ended in another state."}, "notes": ["The hull is built from a list of measured and predicted phases of these elements, in the same method. Most of those were relaxed by a learned potential and then loosely by DFT, which in a few left the potential's cell as it was.", "The formation energy leaves out zero-point energy, which matters with so much hydrogen, and in our tests those of compounds rich in N–H bonds lay 0.06 to 0.19 eV per atom below their measured enthalpies.", "The cohesive energy is relative to free atoms, and not to free molecules.", "An organic compound can lie far above the hull and still keep, since its bonds change only over high barriers.", "The groups are judged by their atoms' distances, and leave out bonds to metals.", "A label such as C1 counts that element's sites, in the structure's order.", "The formation energy is relative to graphite, H₂ molecules, O₂ molecules and N₂ molecules.", "Our list of phases has no other structure of this formula, so none was compared.", "In a crystal of molecules, the gap in r²SCAN+rVV10 was typically 35 to 45% narrower than by G₀W₀ in our tests."], "structure": {"cell": {"a": 6.656, "b": 6.994, "c": 9.662, "alpha": 87.09, "beta": 71.1, "gamma": 87.93}, "sites": [["C", "1a", 0, 0, 0], ["C", "1a", 0.0073, 0.0813, 0.3799], ["C", "1a", 0.064, 0.9926, 0.1338], ["C", "1a", 0.0991, 0.4896, 0.718], ["C", "1a", 0.1011, 0.4843, 0.5724], ["C", "1a", 0.1753, 0.9631, 0.3914], ["C", "1a", 0.2042, 0.9544, 0.5407], ["C", "1a", 0.2334, 0.8768, 0.1428], ["C", "1a", 0.27, 0.3979, 0.7646], ["C", "1a", 0.2811, 0.4171, 0.9062], ["C", "1a", 0.2948, 0.8603, 0.268], ["C", "1a", 0.425, 0.2802, 0.6714], ["C", "1a", 0.4334, 0.3181, 0.9501], ["C", "1a", 0.4861, 0.7304, 0.2528], ["C", "1a", 0.572, 0.1819, 0.7212], ["C", "1a", 0.7584, 0.6571, 0.7782], ["C", "1a", 0.7728, 0.2372, 0.2518], ["C", "1a", 0.7604, 0.6477, 0.6346], ["C", "1a", 0.9254, 0.5784, 0.8197], ["C", "1a", 0.9504, 0.0994, 0.254], ["C", "1a", 0.9331, 0.5621, 0.5315], ["H", "1a", 0.104, 0.9715, 0.7886], ["H", "1a", 0.1699, 0.5064, 0.9845], ["H", "1a", 0.2343, 0.4195, 0.4899], ["H", "1a", 0.3222, 0.7951, 0.0498], ["H", "1a", 0.4318, 0.2587, 0.5602], ["H", "1a", 0.449, 0.3285, 0.0575], ["H", "1a", 0.4953, 0.8196, 0.4429], ["H", "1a", 0.6259, 0.7243, 0.8595], ["H", "1a", 0.6897, 0.0831, 0.6568], ["H", "1a", 0.6862, 0.1294, 0.8949], ["H", "1a", 0.6281, 0.7069, 0.6038], ["H", "1a", 0.7169, 0.4815, 0.1665], ["H", "1a", 0.9166, 0.584, 0.933], ["H", "1a", 0.9218, 0.1638, 0.4733], ["H", "1a", 0.9353, 0.5572, 0.4189], ["O", "1a", 0.0554, 0.016, 0.6463], ["O", "1a", 0.1495, 0.9497, 0.8814], ["O", "1a", 0.3762, 0.8881, 0.5561], ["O", "1a", 0.5433, 0.6221, 0.148], ["O", "1a", 0.5892, 0.735, 0.3438], ["O", "1a", 0.5897, 0.2124, 0.328], ["O", "1a", 0.8181, 0.0494, 0.0065], ["O", "1a", 0.8412, 0.3897, 0.1658], ["N", "1a", 0.5733, 0.202, 0.858]], "relaxed_in": "r²SCAN+rVV10", "before_relaxation": {"source": "a measured one from the Crystallography Open Database", "space_group": "P1", "cell": {"a": 6.787, "b": 7.432, "c": 9.696, "alpha": 85.47, "beta": 69.8, "gamma": 84.78}, "sites": [["C", "1a", 0, 0, 0], ["C", "1a", 0.004, 0.0693, 0.3789], ["C", "1a", 0.0624, 0.9882, 0.1338], ["C", "1a", 0.1, 0.4738, 0.7133], ["C", "1a", 0.1157, 0.4654, 0.5667], ["C", "1a", 0.1715, 0.9517, 0.39], ["C", "1a", 0.2003, 0.9421, 0.539], ["C", "1a", 0.2291, 0.8716, 0.1432], ["C", "1a", 0.2649, 0.3871, 0.7683], ["C", "1a", 0.2732, 0.4201, 0.9056], ["C", "1a", 0.2892, 0.8516, 0.267], ["C", "1a", 0.4179, 0.2622, 0.6855], ["C", "1a", 0.4234, 0.3292, 0.9543], ["C", "1a", 0.4807, 0.7213, 0.2522], ["C", "1a", 0.5634, 0.1776, 0.7391], ["C", "1a", 0.7617, 0.6402, 0.7607], ["C", "1a", 0.7698, 0.2271, 0.2545], ["C", "1a", 0.7789, 0.6295, 0.6185], ["C", "1a", 0.9215, 0.5629, 0.8091], ["C", "1a", 0.9484, 0.0909, 0.2544], ["C", "1a", 0.9527, 0.5433, 0.5199], ["H", "1a", 0.0975, 0.9453, 0.8162], ["H", "1a", 0.1766, 0.5039, 0.9643], ["H", "1a", 0.2342, 0.4083, 0.5003], ["H", "1a", 0.3043, 0.8035, 0.0628], ["H", "1a", 0.4197, 0.2369, 0.5926], ["H", "1a", 0.4269, 0.3501, 0.0467], ["H", "1a", 0.533, 0.8074, 0.3943], ["H", "1a", 0.6432, 0.699, 0.8258], ["H", "1a", 0.6641, 0.0948, 0.6825], ["H", "1a", 0.667, 0.1627, 0.9062], ["H", "1a", 0.6713, 0.6815, 0.5866], ["H", "1a", 0.733, 0.4456, 0.181], ["H", "1a", 0.9094, 0.5707, 0.907], ["H", "1a", 0.9264, 0.1362, 0.4595], ["H", "1a", 0.9615, 0.5369, 0.4225], ["O", "1a", 0.052, 0.0008, 0.6458], ["O", "1a", 0.1414, 0.9346, 0.8856], ["O", "1a", 0.3735, 0.8785, 0.552], ["O", "1a", 0.5321, 0.613, 0.1545], ["O", "1a", 0.5853, 0.727, 0.3367], ["O", "1a", 0.5891, 0.2054, 0.3268], ["O", "1a", 0.8311, 0.0644, 0.0023], ["O", "1a", 0.8343, 0.3739, 0.1756], ["N", "1a", 0.5647, 0.2109, 0.87]]}}, "values": {"formation_energy_eV_per_atom": -0.372, "energy_above_hull_meV_per_atom": 198, "cohesive_energy_eV_per_atom": 5.36, "band_gap_eV": 2.93, "gap_is_direct": false, "least_direct_gap_eV": 3.04, "density_g_per_cm3": 1.6, "volume_Å3_per_atom": 9.44, "magnetic_order": "none", "covalent_groups_of_non_metals_per_formula_unit": {"C10H5O8": 1, "C11H10N": 1}, "dimensions_of_bonding": 0, "is_polar": true, "nearest_neighbours_Å": {"H–O": 1.03, "H–N": 1.04, "C–H": 1.08, "C–O": 1.22, "C–C": 1.37}, "neighbours": {"C1, C7, C14 and C17": "2 O at 1.22 to 1.32 Å (121 to 125° apart) and 1 C at 1.48 to 1.51 Å", "C2, C5, C8, C10, C12, C16, C18, C19 and C21": "1 H at 1.08 to 1.09 Å and 2 C at 1.37 to 1.41 Å (C–C–C 120 to 123°)", "C3, C4, C6, C9, C11 and C20": "3 C at 1.39 to 1.51 Å", "C13 and C15": "1 H at 1.08 Å, 1 N at 1.34 Å and 1 C at 1.37 Å (N–C–C 120°)", "H1 and H12": "1 O at 1.03 to 1.04 Å, facing 1 O at 1.53 to 1.54 Å (O–H···O 173 to 174°)", "H2, H3, H4, H5, H6, H8, H9, H11, H13, H14 and H15": "1 C at 1.08 to 1.09 Å", "H7": "2 O at 1.14 and 1.23 Å (171° apart)", "H10": "1 N at 1.04 Å, facing 1 O at 1.66 Å (N–H···O 160°)", "O1, O4, O6 and O7": "1 C at 1.22 to 1.25 Å", "O2, O5 and O8": "1 H at 1.03 to 1.14 Å and 1 C at 1.28 to 1.32 Å", "O3": "1 H at 1.23 Å and 1 C at 1.27 Å", "N": "1 H at 1.04 Å and 2 C at 1.34 Å (C–N–C 122°)"}, "lowest_mixture_of_other_formulas": [{"formula": "C", "share_of_atoms": 0.444}, {"formula": "H2O", "space_group": "R-3", "share_of_atoms": 0.333, "formation_energy_eV_per_atom": -1.067, "structure_is_from": "the Materials Project"}, {"formula": "NH4HCO3", "space_group": "Pccn", "share_of_atoms": 0.222, "formation_energy_eV_per_atom": -0.965, "structure_is_from": "the Materials Project"}], "energy_above_that_mixture_meV_per_atom": 198}, "measured": ["The calculation began from the structure of COD 7700255 (Li et al., Dalton transactions, 2019, doi:10.1039/c9dt02106j).", "Measured: volume 10.15 Å³/atom (294 K, diffraction)."], "notes_on_the_results": {"notes": ["DFT reaches this structure both by itself and after a learned potential has taken the relaxation's first steps. No distortion of lower symmetry was looked for, except any that an order of spins or orbitals brings, so the crystal may be unstable against one.", "Its volume ends 7% smaller than in the measured structure from which it began. The calculation leaves out thermal and zero-point expansion.", "The strongest bonds, judged by their lengths, form separate C₁₀H₅O₈ and C₁₁H₁₀N groups, and the shortest contact between those is H–O at 1.53 Å. That joins two of one kind of part, and not parts of different kinds. Between atoms other than H it is O–O at 2.56 Å.", "No moments survive from a start with parallel spins.", "The band gap is indirect, from the zone-boundary point k = (0, 0.5, 0.5) to the zone-boundary point k = (0.5, 0.5, 0.5). The least direct gap lies at the zone-boundary point k = (0, 0.5, 0.5). Here k is in the reciprocal axes of the conventional cell."]}, "run_times": {"relaxation_and_ground_state": ["The learned potential PET-MAD, first guess at the structure, which DFT may not use (45 atoms): 63 s on 4 vCPUs (AMD EPYC).", "r²SCAN+rVV10 single point, 2 runs (45 atoms, 24 k-points, spin-polarised): 18 to 19 s each on 16 vCPUs (AMD EPYC).", "r²SCAN+rVV10 relaxation, 5 runs (45 atoms): from 9 s (18 k-points, 2 steps) to 40 s (24 k-points, 14 steps) on 16 vCPUs (AMD EPYC), summing to 2.0 min.", "r²SCAN+rVV10 single point with band energies, 2 runs (45 atoms, 24 k-points): 30 s (bands at 75 k-points) and 33 s (bands at 105 k-points) on 16 vCPUs (AMD EPYC).", "Together these used 62 vCPU-minutes."]}}